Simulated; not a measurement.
{"formula": "Tl2Ni2NpS4", "space_group": "C2/m", "property": "band gap", "method": {"name": "HSE06, without phonons or spin–orbit coupling", "program": "dft", "known_error": "We have no test on such magnets, and in our tests on four magnetic dioxides of actinides HSE06 missed the measured gap by 0.3 eV on average."}, "notes": ["Whether the gap is direct is judged in the zone of the magnetic cell, which is twice as large as the crystal's primitive cell and folds its bands.", "HSE06 can open a false gap in a magnetic chalcogenide, pnictide or intermetallic compound of V, Cr, Fe, Co or Ni that is really a metal, or make a real gap far too wide: in one of our tests three times the measured one.", "Spin–orbit coupling, which is left out, splits a partly filled f shell, and may change this gap markedly.", "The remaining notes are on the crystal's structure and ground state.", "A partly filled 5f shell has several states in r²SCAN, and a calculation can end in one that is up to 0.1 eV per atom above the lowest, with another gap and another ranking of the magnetic orders.", "The ground state's moments on neptunium are the spins alone, without the orbital moments that spin–orbit coupling brings. The real moments on neptunium, and their order, may be quite different, or they may vanish.", "r²SCAN puts the filled 5f levels of neptunium too high and the empty ones too low, so the real gap may be much wider than r²SCAN's.", "r²SCAN can choose the wrong magnetic order, or give one to a crystal that really has none."], "caution": "Some of these results are doubtful; see the notes after them.", "values": {"band_gap_eV": 1.59, "gap_type": "indirect", "least_direct_gap_eV": 1.76, "band_gap_with_spin_orbit_eV": null}, "structure": {"cell": {"a": 14.17, "b": 3.853, "c": 7.755, "beta": 108.76}, "sites": [["Tl", "4i", 0.1381, 0, 0.5714], ["Ni", "4i", 0.31, 0, 0.0054], ["Np", "2a", 0, 0, 0], ["S", "4i", 0.1985, 0, 0.1648], ["S", "4i", 0.4677, 0, 0.2221]], "relaxed_in": "r²SCAN", "starting_structure": "a calculated one from the Alexandria database"}, "ground_state": {"method": "r²SCAN", "program": "dft", "energy_above_hull_meV_per_atom": 34, "band_gap_eV": 0.4, "band_gap_with_spin_orbit_eV": 0.38, "magnetic_order": "antiferromagnetic"}, "notes_on_the_results": {"notes": ["HSE06's state is the lower of two that were found with the d or f orbitals filled differently, by 7 meV per atom.", "HSE06 with spin–orbit coupling isn't set up here for magnets. The change that the coupling makes in r²SCAN would leave a gap of 1.57 eV, but what it does to this partly filled shell there needn't hold in HSE06.", "The remaining notes are on the crystal's structure and ground state.", "In its magnetic order, a distortion strains the crystal by up to 0.7% and shifts atoms by up to 0.09 Å, which is averaged out in the structure that is given."]}, "run_times": {"this_property": ["HSE06 single point with band energies, 2 runs (18 atoms, 18 k-points, bands at 9 k-points, spin-polarised): 16 to 48 min each on 16 vCPUs (Intel Xeon).", "PBEsol+U single point, with its SCF unconverged (18 atoms, 8 k-points, spin-polarised): 9.7 min on 4 vCPUs (Intel Xeon).", "PBEsol+U single point, 2 runs (18 atoms, 8 k-points, spin-polarised): 14 s to 5.5 min each on 4 vCPUs (Intel Xeon).", "PBEsol+U search for the lowest filling of the orbitals (18 atoms, 8 k-points, spin-polarised, light settings): 2.5 min on 4 vCPUs (Intel Xeon).", "Together these used 18 vCPU-hours."]}}